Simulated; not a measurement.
{"material": "amorphous SiO₂/largely crystalline HfO₂ with an oxide layer of 50% Po and 50% Ta", "family": "dipole layers between amorphous silica and largely crystalline hafnia", "design": {"dopant": "Po", "codopant": "Ta", "share": 50}, "added_cations_1e14_per_cm2": {"Po": 3.63, "Ta": 3.63}, "method": "Learned potentials made this structure. NEP89 quenched the two films, and PET-MAD relaxed them, and then, with every mass set to 25 u, melted the middle of the stack at 5000 K, held it at 3200 K for 4.5 ps, cooled it to 1400 K in 9 ps and then to 100 K, and relaxed it. r²SCAN at 500 eV (PAW, Γ point, dipole correction) then relaxed it for up to 12 steps, towards 0.12 eV/Å. Atoms tagged 0 stayed where the potentials put them, and those tagged 2 moved as one body. The undoped stacks' and crystalline oxides' values were calculated beforehand in the DFT code, with the same PAW files. A threshold shift is the vacuum step of a blank, which is the same stack with a layer of HfO₂, less this stack's.", "check_against_measurements": "This method missed its check: for six elements, differences between mean shifts were 0.32 V off, where 0.25 was allowed and predicting no change gives 0.44. That supports a large change's direction, and not its size. The other quantities are unchecked. No measured shift was compared for Po.", "limits": "There is no silicon channel, gate metal or fixed charge, and the layer was put at the interface by hand. The potentials have no explicit long-range electrostatics. PET-MAD's energies favour large dipoles more than r²SCAN's do, so it probably exaggerates differences between layers. The slab's free faces can set its gap. The melt's height is fixed by an assumed volume for each oxide, which the added thickness mostly repeats.", "note": "This is one small glass. Its step scatters from glass to glass by 0.6 to 1.2 V, depending on the layer, so only the mean of many is a prediction. A state's shares are as the DFT code divides it among the atoms, and another division would give other shares.", "zero_of_the_shifts": "The blank only adds HfO₂ to HfO₂, which should shift nothing, yet its vacuum step lies 0.26 ± 0.05 V from that of the stack with no layer, for an unknown cause. So the zero of these shifts is unsure by about that much, and those from the blank were mostly more negative than the measured ones.", "threshold_shift_of_all_cells_V": {"mean": -0.796, "standard_error": 0.076, "cells": 125, "mean_from_the_stack_with_no_layer": -0.512}, "r2SCAN": {"vacuum_step_hafnia_less_silica_eV": -0.983, "slab_gap_eV": 3.162, "highest_filled_state_shares": {"O": 0.95, "Si": 0.0, "Hf": 0.05, "Ta": 0.0, "Po": 0.0}, "lowest_empty_state_shares": {"O": 0.43, "Si": 0.01, "Hf": 0.01, "Ta": 0.08, "Po": 0.47}, "threshold_shift_V": -0.016, "largest_force_left_eV_per_angstrom": 0.332, "dopants": {"Po": {"effective_coordination_number": 3.5, "oxygen_bond_angstrom": 2.061, "share_of_its_oxygens_on_Si": 0.31, "share_of_its_oxygens_on_Hf": 0.38}, "Ta": {"effective_coordination_number": 5.13, "oxygen_bond_angstrom": 1.948, "share_of_its_oxygens_on_Si": 0.32, "share_of_its_oxygens_on_Hf": 0.45}}, "Si_O_Si_bridges": 40, "oxygens_on_one_Si": 16, "O_O_bonds": 0}, "structure_from_the_learned_potentials": {"cell_angstrom": [10.5, 10.5, 30.0], "elements": "O O Si Si Si Si O Si O O O Si O O O O O O O O Si Si Si Si O O O O O O O Si O O O O O O Si O Si O O O Si Si Si Si O O Si Si Si O O O Si O O O O O O Si Si Si O O O O O O Hf O O O Hf O Hf O O Hf Hf O Hf O O O O Hf O Hf Hf O O O O O O O O O O O O O O O O Hf O O Hf Hf O Hf O O O O Hf Hf Hf O Hf Hf Hf Hf O O O O O O Hf O O O O Hf Hf O O Hf O O O Ta O Po Po O O Po O O O O Ta O O O Ta Ta O O O O Po O", "tags": "01000011111001110101001001000010001001101101101111101111101100010011000011211122222122212221112211222121211111121222211212121221121122211211212111111111111111111111111111", "positions_angstrom": [[1.488, 1.186, 7.189], [3.71, 1.153, 10.53], [5.208, 3.607, 6.533], [2.001, 6.512, 8.754], [0.108, 1.765, 7.884], [2.524, 10.424, 6.963], [8.324, 2.001, 10.048], [5.774, 9.406, 11.434], [4.625, 3.097, 12.084], [2.257, 4.281, 17.103], [8.362, 8.528, 16.757], [10.142, 4.735, 8.184], [2.964, 9.984, 8.482], [5.222, 10.494, 12.465], [4.795, 9.345, 10.158], [7.24, 9.948, 11.04], [0.076, 7.246, 5.39], [5.516, 9.882, 16.879], [6.92, 10.474, 6.402], [8.036, 2.944, 14.33], [5.449, 0.636, 6.736], [6.545, 5.991, 6.675], [4.41, 4.684, 11.918], [3.738, 6.014, 6.398], [5.057, 3.62, 8.15], [6.742, 3.991, 10.196], [7.717, 6.801, 5.919], [5.443, 2.107, 6.056], [2.614, 6.814, 5.566], [1.752, 9.341, 6.032], [2.21, 7.006, 10.252], [5.653, 4.68, 9.213], [9.348, 0.839, 7.374], [1.266, 7.563, 7.758], [4.616, 1.581, 14.428], [9.539, 5.99, 7.363], [3.376, 6.123, 7.983], [3.006, 7.65, 12.603], [8.258, 3.584, 10.401], [9.103, 8.836, 6.505], [2.726, 8.661, 13.822], [0.285, 1.708, 9.519], [10.342, 3.314, 7.403], [8.458, 7.651, 10.594], [5.554, 5.568, 14.701], [9.23, 7.217, 6.319], [2.58, 5.438, 16.048], [9.198, 2.832, 13.154], [4.679, 5.225, 10.388], [9.167, 4.474, 9.437], [9.627, 1.169, 10.544], [4.172, 0.146, 9.361], [2.141, 6.535, 11.803], [5.581, 7.47, 16.949], [8.745, 3.863, 11.953], [0.616, 6.447, 12.328], [8.201, 4.279, 15.409], [7.96, 9.428, 8.599], [9.601, 1.511, 12.161], [9.697, 10.067, 10.426], [6.523, 4.466, 6.107], [3.907, 4.44, 5.97], [3.986, 0.092, 6.216], [8.345, 9.197, 10.144], [1.427, 7.761, 6.141], [8.323, 10.082, 7.172], [5.416, 5.284, 13.076], [2.872, 5.12, 12.12], [5.176, 6.732, 6.208], [1.083, 5.178, 8.794], [6.45, 5.825, 8.326], [5.37, 0.556, 8.355], [7.411, 1.876, 20.443], [9.03, 8.151, 20.648], [7.392, 4.296, 22.788], [3.997, 8.471, 18.89], [5.642, 9.766, 19.359], [9.01, 5.688, 20.913], [7.392, 8.077, 24.167], [0.397, 6.83, 22.586], [3.892, 4.301, 22.798], [5.642, 5.412, 23.071], [3.89, 8.079, 24.173], [6.572, 4.599, 15.533], [5.642, 0.168, 23.08], [0.392, 4.3, 22.797], [9.142, 1.531, 24.56], [7.294, 8.533, 19.047], [2.141, 1.536, 24.567], [3.892, 2.832, 24.191], [5.642, 1.533, 24.557], [9.065, 4.496, 19.162], [0.371, 7.203, 20.425], [2.118, 3.044, 20.65], [2.142, 9.228, 24.604], [2.142, 3.98, 24.61], [0.337, 5.81, 19.013], [2.072, 0.481, 20.953], [9.138, 3.976, 24.609], [0.395, 9.554, 22.787], [3.884, 1.582, 22.604], [7.339, 5.873, 19.018], [2.14, 6.785, 24.551], [9.24, 0.447, 20.616], [7.39, 1.578, 22.602], [7.303, 3.336, 18.965], [5.653, 2.974, 20.84], [5.697, 5.694, 20.985], [2.161, 5.73, 20.919], [8.961, 9.721, 18.842], [2.152, 2.016, 12.777], [3.88, 6.83, 22.587], [3.87, 1.902, 20.501], [0.394, 8.078, 24.172], [5.644, 9.224, 24.599], [2.142, 0.174, 23.085], [7.392, 9.551, 22.781], [8.887, 3.994, 16.844], [2.769, 10.196, 13.254], [3.89, 9.555, 22.787], [2.18, 9.787, 19.18], [0.392, 2.831, 24.192], [2.191, 4.507, 19.16], [9.143, 6.781, 24.539], [0.417, 1.9, 20.467], [9.142, 5.412, 23.071], [2.142, 5.418, 23.076], [3.87, 7.079, 20.502], [5.681, 0.441, 21.003], [5.645, 3.978, 24.61], [9.141, 3.019, 20.662], [3.96, 0.487, 19.111], [5.64, 6.784, 24.538], [0.394, 1.583, 22.605], [7.392, 2.829, 24.188], [2.167, 8.236, 20.592], [8.987, 5.414, 14.542], [9.141, 9.221, 24.597], [0.296, 3.333, 18.874], [5.623, 4.427, 19.405], [9.143, 0.168, 23.08], [1.041, 0.991, 18.681], [7.39, 6.824, 22.583], [0.031, 6.783, 14.157], [6.886, 10.082, 14.759], [3.885, 8.494, 14.938], [10.495, 2.726, 14.114], [3.926, 1.394, 12.477], [4.087, 5.414, 15.346], [7.657, 6.852, 12.399], [0.228, 2.026, 16.994], [7.194, 0.551, 18.93], [1.423, 5.632, 14.963], [0.904, 0.77, 13.782], [6.46, 6.97, 14.587], [3.985, 3.274, 18.979], [5.675, 8.17, 20.786], [3.957, 5.728, 19.044], [6.807, 8.454, 15.885], [9.322, 0.609, 17.325], [2.535, 9.616, 17.189], [1.548, 0.998, 15.671], [3.755, 8.29, 16.854], [7.391, 7.132, 20.463], [1.214, 8.445, 14.386], [5.952, 7.936, 12.091], [0.302, 8.842, 19.004], [2.605, 6.842, 16.916], [6.049, 1.132, 15.724], [8.856, 7.967, 13.535]]}, "structure_after_r2SCAN": {"cell_angstrom": [10.5, 10.5, 30.0], "elements": "O O Si Si Si Si O Si O O O Si O O O O O O O O Si Si Si Si O O O O O O O Si O O O O O O Si O Si O O O Si Si Si Si O O Si Si Si O O O Si O O O O O O Si Si Si O O O O O O Hf O O O Hf O Hf O O Hf Hf O Hf O O O O Hf O Hf Hf O O O O O O O O O O O O O O O O Hf O O Hf Hf O Hf O O O O Hf Hf Hf O Hf Hf Hf Hf O O O O O O Hf O O O O Hf Hf O O Hf O O O Ta O Po Po O O Po O O O O Ta O O O Ta Ta O O O O Po O", "tags": "01000011111001110101001001000010001001101101101111101111101100010011000011211122222122212221112211222121211111121222211212121221121122211211212111111111111111111111111111", "positions_angstrom": [[1.488, 1.186, 7.189], [3.698, 1.184, 10.495], [5.208, 3.607, 6.533], [2.001, 6.512, 8.754], [0.108, 1.765, 7.884], [2.524, 10.424, 6.963], [8.316, 2.015, 10.048], [5.758, 9.449, 11.43], [4.587, 3.172, 11.995], [2.108, 4.523, 16.954], [8.291, 8.445, 16.455], [10.142, 4.735, 8.184], [2.964, 9.984, 8.482], [5.19, 10.534, 12.454], [4.786, 9.355, 10.154], [7.23, 9.981, 11.036], [0.076, 7.246, 5.39], [5.416, 10.163, 16.771], [6.92, 10.474, 6.402], [8.012, 3.05, 14.274], [5.449, 0.636, 6.736], [6.545, 5.991, 6.675], [4.336, 4.749, 11.854], [3.738, 6.014, 6.398], [5.057, 3.62, 8.15], [6.72, 3.999, 10.21], [7.717, 6.801, 5.919], [5.443, 2.107, 6.056], [2.614, 6.814, 5.566], [1.752, 9.341, 6.032], [2.194, 7.06, 10.229], [5.653, 4.68, 9.213], [9.348, 0.839, 7.374], [1.266, 7.563, 7.758], [4.576, 1.702, 14.353], [9.539, 5.99, 7.363], [3.376, 6.123, 7.983], [2.944, 7.733, 12.566], [8.241, 3.601, 10.372], [9.103, 8.836, 6.505], [2.656, 8.812, 13.717], [0.278, 1.724, 9.521], [10.342, 3.314, 7.403], [8.439, 7.667, 10.536], [5.466, 5.699, 14.593], [9.23, 7.217, 6.319], [2.48, 5.645, 15.884], [9.186, 2.935, 13.109], [4.651, 5.269, 10.337], [9.141, 4.489, 9.412], [9.626, 1.198, 10.555], [4.172, 0.146, 9.361], [2.079, 6.614, 11.778], [5.438, 7.723, 16.862], [8.729, 3.935, 11.904], [0.535, 6.592, 12.258], [8.116, 4.454, 15.271], [7.96, 9.428, 8.599], [9.599, 1.583, 12.165], [9.681, 10.097, 10.451], [6.523, 4.466, 6.107], [3.907, 4.44, 5.97], [3.986, 0.092, 6.216], [8.336, 9.226, 10.142], [1.427, 7.761, 6.141], [8.323, 10.082, 7.172], [5.343, 5.367, 12.99], [2.803, 5.193, 12.076], [5.176, 6.732, 6.208], [1.083, 5.178, 8.794], [6.45, 5.825, 8.326], [5.37, 0.556, 8.355], [7.254, 2.34, 20.248], [8.9, 8.625, 20.482], [7.262, 4.771, 22.585], [3.881, 8.872, 18.721], [5.527, 10.195, 19.14], [8.901, 6.161, 20.7], [7.263, 8.552, 23.964], [0.268, 7.305, 22.382], [3.763, 4.777, 22.594], [5.513, 5.888, 22.868], [3.761, 8.555, 23.969], [6.482, 4.708, 15.402], [5.513, 0.644, 22.876], [0.263, 4.776, 22.594], [9.012, 2.006, 24.356], [7.214, 8.986, 18.803], [2.012, 2.011, 24.364], [3.762, 3.307, 23.988], [5.513, 2.008, 24.354], [8.941, 4.92, 18.978], [0.242, 7.631, 20.23], [1.991, 3.493, 20.468], [2.013, 9.703, 24.4], [2.013, 4.456, 24.407], [0.214, 6.223, 18.81], [1.961, 0.93, 20.753], [9.009, 4.451, 24.406], [0.266, 10.03, 22.584], [3.755, 2.058, 22.401], [7.227, 6.312, 18.827], [2.011, 7.261, 24.347], [9.114, 0.904, 20.441], [7.261, 2.053, 22.399], [7.159, 3.778, 18.766], [5.517, 3.44, 20.655], [5.567, 6.168, 20.77], [2.018, 6.186, 20.714], [8.87, 10.191, 18.776], [2.156, 2.174, 12.764], [3.751, 7.306, 22.383], [3.746, 2.316, 20.292], [0.265, 8.553, 23.969], [5.515, 9.699, 24.396], [2.013, 0.649, 22.882], [7.263, 10.026, 22.578], [8.815, 4.265, 16.706], [2.678, 10.328, 13.117], [3.761, 10.03, 22.584], [2.063, 10.193, 18.988], [0.262, 3.306, 23.988], [2.05, 4.922, 18.99], [9.014, 7.256, 24.336], [0.303, 2.353, 20.298], [9.013, 5.887, 22.868], [2.012, 5.893, 22.873], [3.747, 7.509, 20.318], [5.542, 0.91, 20.778], [5.516, 4.453, 24.406], [9.003, 3.47, 20.471], [3.83, 0.899, 18.882], [5.511, 7.259, 24.334], [0.264, 2.058, 22.401], [7.263, 3.304, 23.984], [2.044, 8.677, 20.41], [8.885, 5.567, 14.37], [9.011, 9.696, 24.394], [0.159, 3.73, 18.681], [5.483, 4.863, 19.217], [9.014, 0.643, 22.877], [0.934, 1.407, 18.525], [7.261, 7.3, 22.38], [-0.069, 6.988, 14.069], [6.927, 10.298, 14.704], [3.84, 8.723, 14.818], [10.482, 2.932, 14.055], [3.906, 1.464, 12.435], [4.006, 5.565, 15.248], [7.622, 6.901, 12.293], [0.143, 2.399, 16.858], [7.067, 1.012, 18.724], [1.344, 5.798, 14.775], [0.936, 0.991, 13.849], [6.352, 7.09, 14.493], [3.862, 3.692, 18.795], [5.575, 8.634, 20.569], [3.806, 6.154, 18.854], [6.693, 8.595, 15.737], [9.248, 0.924, 17.127], [2.339, 9.832, 17.003], [1.619, 1.424, 15.647], [3.612, 8.54, 16.728], [7.273, 7.584, 20.254], [1.144, 8.622, 14.29], [5.942, 7.966, 12.041], [0.176, 9.252, 18.832], [2.475, 7.077, 16.702], [6.035, 1.312, 15.631], [8.774, 8.096, 13.361]]}, "run_times": ["melt and quench of 2 cells with the learned potential PET-MAD, 64 runs (170 atoms): 2,126 to 9,686 s each on 4 vCPUs (AMD EPYC, Intel Xeon).", "r²SCAN relaxation, 126 runs (170 atoms): 477 to 2,727 s each on 16 vCPUs (AMD EPYC, Intel Xeon).", "HSE06 single point, 4 runs (170 atoms): 732 to 1,342 s each on 16 vCPUs (AMD EPYC, Intel Xeon)."]}